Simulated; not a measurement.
{"formula": "Pd2GaAl4", "space_group": "R-3m", "property": "electric field gradients and quadrupole couplings", "method": {"name": "r²SCAN", "program": "our DFT code", "known_error": "In our tests on 74 crystals, 83 quadrupole couplings of various elements lay typically 10% from the measured ones, and within 25% four times in five, though small ones can be far off."}, "notes": ["The gradients are for atoms at rest. Vzz is the tensor's principal value of largest size. A coupling is the size of eQVzz/h, for the isotope's tabulated quadrupole moment Q (Stone, IAEA, INDC(NDS)-0833, 2021). A site's number counts its element's sites in the structure's order.", "The gradient at Pd is what is left of large parts that cancel. In our repeats of gradients over 0.3 × 10²¹ V/m² that passed our other checks, our DFT code's and VASP's sizes differed by over a quarter at 3 of 36 sites of Pd and 12 of 55 of Pt."], "caution": "Some of these results are doubtful; see the notes after them.", "structure": {"cell": {"a": 4.062, "c": 25.793}, "sites": [["Pd", "6c", 0, 0, 0.0975], ["Ga", "3a", 0, 0, 0], ["Al", "6c", 0, 0, 0.1969], ["Al", "6c", 0, 0, 0.3935]], "relaxed_in": "r²SCAN", "starting_structure": "a calculated one from the Alexandria database"}, "values": {"sites": {"Pd": {"Vzz_1e21_V_per_m2": -5.64, "asymmetry": 0.0, "isotope": "105Pd", "quadrupole_coupling_size_MHz": 90.0, "highest_NQR_line_MHz": 27.0}, "Ga": {"Vzz_1e21_V_per_m2": -11.2, "asymmetry": 0.0, "isotope": "69Ga", "quadrupole_coupling_size_MHz": 46.5, "highest_NQR_line_MHz": 23.3}, "Al1": {"Vzz_1e21_V_per_m2": -1.0, "asymmetry": 0.0, "Vzz_axis": "along c (towards a neighbouring Pd)", "isotope": "27Al", "quadrupole_coupling_size_MHz": 3.56, "highest_NQR_line_MHz": 1.07}, "Al2": {"Vzz_1e21_V_per_m2": 1.62, "asymmetry": 0.0, "Vzz_axis": "along c", "isotope": "27Al", "quadrupole_coupling_size_MHz": 5.73, "highest_NQR_line_MHz": 1.72}}}, "ground_state": {"method": "r²SCAN", "program": "our DFT code", "energy_above_hull_meV_per_atom": 114, "magnetic_order": "none"}, "notes_on_the_results": {"notes": ["By Löwdin's projections, Al1's p orbital along the axis of Vzz holds 0.75 electrons, and the two across it 0.67 each on average; Al2's p orbital along the axis of Vzz holds 0.61 electrons, and the two across it 0.67 each on average. These counts move charge from anions to cations, so they compare only between sites with like neighbours, and to about 0.03 electron. In our tests an imbalance of under 0.2 electron followed the gradient poorly.", "At Pd and Ga, a coarser mesh of k-points may change the gradient by up to a quarter, or by 0.04 × 10²¹ V/m² where it is small."]}, "run_times": {"this_property": ["Our DFT code, r²SCAN single point with electric field gradients, 2 runs (7 atoms): 5 s (2,000 k-points) and 10 s (3,200 k-points) on 16 vCPUs (AMD EPYC).", "Our DFT code, r²SCAN single point (7 atoms, 800 k-points): 10 s on 4 vCPUs (AMD EPYC).", "Together these used 4.7 vCPU-minutes."]}}